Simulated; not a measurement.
{"material": "amorphous Ta₀.₆Hf₀.₄O₂.₃ on Si", "family": "amorphous insulators on silicon, germanium and other cubic channels", "design": {"channel": "Si", "host": "Ta", "guest": "Hf", "share": 0.4, "nitrogen": 0}, "what": "one periodic stack of amorphous Ta₀.₆Hf₀.₄O₂.₃ and Si(001), with two interfaces", "formula": "Hf13Ta20O92Si88", "method": "A stack is periodic, with two abrupt interfaces on Si(001), and has no native oxide, interlayer, hydrogen or fixed charge. The insulator has just enough extra anions to take the electrons of the faces' cut bonds. The insulator was melted and quenched between the faces by the learned potential PET-MAD, with every mass set to 25 u, under restraints that keep the channel whole, its back bonds free of anions, the anions apart and the film unpolarised. Then r²SCAN relaxed it for up to about eight steps at one k-point, with the channel's inner planes held, and lined up the two sides by the potentials at their atoms. The insulator's edges are medians over 6 cells of the glass alone, which PET-MAD quenched and r²SCAN relaxed. They are from PBE0 with 1/ε∞ of exact exchange, in one snapshot of PET-MAD's zero-point and 300 K vibrations. The channel's edges are HSE06's at r²SCAN's lattice, with the valence edge raised as spin–orbit coupling raises r²SCAN's. The code is our DFT code, but for the channel's lattice and spin–orbit shift and the glass's ε∞, which are VASP's.", "check_against_measurements": {"summary": "This method failed its check, against internal photoemission from one group on 12 channels and photoemission from seven groups on silicon. Between channels, a change in the insulator's conduction edge over the channel's valence edge was 0.68 eV off (root mean square), where 0.5 was allowed and predicting no change gives 0.70. A change of insulator was 0.69 eV off for electrons, against 0.64, and 0.87 for holes, against 0.92. Without silica, both were about twice as far off as predicting no change. Against internal photoemission, the conduction edges of insulators other than silica lay 0.5 eV too low on silicon, on average, and 0.5 eV too high on germanium. Barriers for holes were 0.7 eV too high on average, and Al₂O₃'s and HfO₂'s on silicon 0.9 to 2.3 eV too high. Nine of the alloy channels weren't compared, SiGe among them. The channel's gap, which the barrier for electrons subtracts, is unchecked, as are the density, the permittivity and the bonds.", "properties": {}}, "caveats": ["The potential feels no long-range field, and it sets where the ions near the interface end up, and so the interface's dipole. Melting eight pairs again in r²SCAN moved their mean barriers by up to 0.7 eV, and the standard errors leave that out.", "A stack has a gap if r²SCAN gives it over 0.3 eV at its one k-point. The others are averaged in, and the mean is unsound if they are the majority.", "By our own rule, a cell is partly crystallised if its cations' strongest Bragg peak is over half a perfect crystal's. Glassy ones have 0.15 to 0.4 of it, and some lie between.", "The hybrid's gaps of these glasses can miss those of real films by about 2 eV either way. Silica's is 9.9 eV against a measured 8.9 (Afanas'ev and Stesmans, 2000)."], "against_photoemission": "This very pair wasn't compared. In the check's Ta₂O₅ on Si, the barrier for holes is 0.53 eV above one group's measured value. This design may miss by another amount.", "this_stack": {"electron_barrier_ev": 1.003, "hole_barrier_ev": 3.513, "r2scan_gap_at_one_k_point_ev": 1.07}, "mean_of_all_stacks": {"electron_barrier_ev": 0.899, "hole_barrier_ev": 3.616, "percent_with_a_gap": 100.0}, "partly_crystallised": false, "strongest_bragg_peak_of_the_cations": 0.289, "mean_atom_of_the_channel_faces": {"bonds_to_insulator_anions": 2.0, "bonds_to_insulator_cations": 0.0, "bonds_along_the_face": 0.0, "share_with_under_four_bonds": 0.0}, "largest_force_left_ev_angstrom": 0.071, "quench_ps": 13.8, "structure_from_learned_potential": {"lattice_angstrom": [[10.88, 0.0, 0.0], [0.0, 10.88, 0.0], [0.0, 0.0, 32.844]], "sites_fractional": [["Si", 0.9957, 0.9762, 0.4086], ["Si", 0.2712, 0.2734, 0.4181], ["Si", 0.9813, 0.467, 0.4097], ["Si", 0.2836, 0.763, 0.41], ["Si", 0.4845, 0.9689, 0.4162], ["Si", 0.7714, 0.2728, 0.4102], ["Si", 0.4793, 0.4832, 0.4188], ["Si", 0.7808, 0.7745, 0.4202], ["Si", 0.1306, 0.3667, 0.3716], ["Si", 0.3798, 0.1243, 0.3777], ["Si", 0.1338, 0.8662, 0.3697], ["Si", 0.3837, 0.6166, 0.3709], ["Si", 0.619, 0.3774, 0.3735], ["Si", 0.8794, 0.1237, 0.3721], ["Si", 0.6305, 0.8679, 0.3758], ["Si", 0.8736, 0.6244, 0.376], ["Si", 0.0016, 0.2476, 0.3304], ["Si", 0.2541, 0.0046, 0.3322], ["Si", 0.9986, 0.7451, 0.3315], ["Si", 0.2489, 0.5004, 0.3309], ["Si", 0.4998, 0.2473, 0.3325], ["Si", 0.7487, 0.9984, 0.3325], ["Si", 0.5049, 0.7488, 0.3317], ["Si", 0.7468, 0.5022, 0.3327], ["Si", 0.125, 0.125, 0.2898], ["Si", 0.375, 0.375, 0.2898], ["Si", 0.125, 0.625, 0.2898], ["Si", 0.375, 0.875, 0.2898], ["Si", 0.625, 0.125, 0.2898], ["Si", 0.875, 0.375, 0.2898], ["Si", 0.625, 0.625, 0.2898], ["Si", 0.875, 0.875, 0.2898], ["Si", 0.0, 0.0, 0.2484], ["Si", 0.25, 0.25, 0.2484], ["Si", 0.0, 0.5, 0.2484], ["Si", 0.25, 0.75, 0.2484], ["Si", 0.5, 0.0, 0.2484], ["Si", 0.75, 0.25, 0.2484], ["Si", 0.5, 0.5, 0.2484], ["Si", 0.75, 0.75, 0.2484], ["Si", 0.125, 0.375, 0.207], ["Si", 0.375, 0.125, 0.207], ["Si", 0.125, 0.875, 0.207], ["Si", 0.375, 0.625, 0.207], ["Si", 0.625, 0.375, 0.207], ["Si", 0.875, 0.125, 0.207], ["Si", 0.625, 0.875, 0.207], ["Si", 0.875, 0.625, 0.207], ["Si", 0.0, 0.25, 0.1656], ["Si", 0.25, 0.0, 0.1656], ["Si", 0.0, 0.75, 0.1656], ["Si", 0.25, 0.5, 0.1656], ["Si", 0.5, 0.25, 0.1656], ["Si", 0.75, 0.0, 0.1656], ["Si", 0.5, 0.75, 0.1656], ["Si", 0.75, 0.5, 0.1656], ["Si", 0.125, 0.125, 0.1242], ["Si", 0.375, 0.375, 0.1242], ["Si", 0.125, 0.625, 0.1242], ["Si", 0.375, 0.875, 0.1242], ["Si", 0.625, 0.125, 0.1242], ["Si", 0.875, 0.375, 0.1242], ["Si", 0.625, 0.625, 0.1242], ["Si", 0.875, 0.875, 0.1242], ["Si", 0.0029, 0.0003, 0.0829], ["Si", 0.2511, 0.2461, 0.081], ["Si", 0.0018, 0.5, 0.0838], ["Si", 0.2517, 0.7464, 0.0819], ["Si", 0.4989, 0.0042, 0.0812], ["Si", 0.7429, 0.2518, 0.0832], ["Si", 0.5002, 0.5002, 0.0805], ["Si", 0.747, 0.7501, 0.0827], ["Si", 0.1205, 0.3729, 0.0418], ["Si", 0.377, 0.1252, 0.0359], ["Si", 0.1279, 0.8728, 0.0412], ["Si", 0.3751, 0.6252, 0.0374], ["Si", 0.621, 0.3701, 0.0379], ["Si", 0.8702, 0.1263, 0.0449], ["Si", 0.6247, 0.8781, 0.0407], ["Si", 0.8736, 0.6208, 0.0434], ["Si", 0.9666, 0.2707, 0.0035], ["Si", 0.2705, 0.9722, 0.9979], ["Si", 0.9785, 0.7647, 0.0037], ["Si", 0.2619, 0.4749, 0.9996], ["Si", 0.478, 0.273, 0.9909], ["Si", 0.7758, 0.982, 0.0019], ["Si", 0.4852, 0.7745, 0.9978], ["Si", 0.7695, 0.4802, 0.001], ["O", 0.8913, 0.8798, 0.425], ["Ta", 0.1252, 0.6191, 0.4865], ["O", 0.9693, 0.9291, 0.9143], ["O", 0.8428, 0.6653, 0.6425], ["O", 0.7094, 0.5523, 0.962], ["O", 0.3615, 0.5264, 0.7001], ["Hf", 0.8643, 0.8309, 0.6159], ["O", 0.7066, 0.348, 0.8869], ["O", 0.2122, 0.3636, 0.7209], ["O", 0.5147, 0.3414, 0.8281], ["Hf", 0.7895, 0.013, 0.8997], ["Ta", 0.5076, 0.2443, 0.7694], ["O", 0.9244, 0.1447, 0.8881], ["O", 0.8333, 0.0062, 0.5884], ["O", 0.0415, 0.9075, 0.7046], ["Ta", 0.9916, 0.8337, 0.7538], ["Hf", 0.7129, 0.9707, 0.7873], ["O", 0.5485, 0.0029, 0.4596], ["Hf", 0.7604, 0.6355, 0.7615], ["O", 0.137, 0.1968, 0.8038], ["Ta", 0.9397, 0.5718, 0.6767], ["O", 0.0862, 0.4799, 0.7815], ["O", 0.8574, 0.4887, 0.7318], ["O", 0.0194, 0.954, 0.5326], ["O", 0.7545, 0.0106, 0.7325], ["O", 0.8784, 0.3689, 0.4251], ["O", 0.2018, 0.2219, 0.4598], ["O", 0.6342, 0.0841, 0.8809], ["O", 0.9015, 0.7011, 0.7206], ["O", 0.0542, 0.1656, 0.6873], ["Ta", 0.9541, 0.252, 0.6409], ["O", 0.247, 0.0654, 0.7085], ["O", 0.4773, 0.2332, 0.4898], ["O", 0.0223, 0.4406, 0.885], ["O", 0.3011, 0.5288, 0.6206], ["O", 0.4919, 0.1769, 0.7177], ["O", 0.8217, 0.1613, 0.661], ["Ta", 0.4159, 0.0801, 0.6707], ["O", 0.1986, 0.5019, 0.9547], ["Hf", 0.1495, 0.9605, 0.5791], ["Ta", 0.1164, 0.1109, 0.4946], ["O", 0.8266, 0.7811, 0.5563], ["O", 0.3594, 0.4977, 0.781], ["O", 0.9795, 0.1912, 0.513], ["Hf", 0.5561, 0.24, 0.8843], ["O", 0.5151, 0.2477, 0.944], ["O", 0.109, 0.5679, 0.6946], ["O", 0.071, 0.1034, 0.6151], ["O", 0.0104, 0.9805, 0.784], ["O", 0.5655, 0.395, 0.7443], ["Ta", 0.1878, 0.6179, 0.5906], ["Ta", 0.2747, 0.1006, 0.828], ["O", 0.7438, 0.0393, 0.9581], ["Hf", 0.6857, 0.0382, 0.6767], ["O", 0.2087, 0.0104, 0.9553], ["Ta", 0.9503, 0.7532, 0.9072], ["O", 0.7941, 0.0041, 0.504], ["O", 0.0115, 0.7357, 0.4952], ["Hf", 0.1588, 0.204, 0.7408], ["O", 0.6855, 0.1816, 0.5415], ["Hf", 0.8441, 0.4378, 0.8656], ["O", 0.0405, 0.8823, 0.6268], ["O", 0.3512, 0.2627, 0.6568], ["Ta", 0.1796, 0.4188, 0.9042], ["O", 0.6328, 0.6329, 0.7166], ["O", 0.3407, 0.1913, 0.7795], ["Hf", 0.0832, 0.0918, 0.9215], ["Ta", 0.6684, 0.6633, 0.9191], ["O", 0.2365, 0.6985, 0.4535], ["O", 0.5766, 0.588, 0.8801], ["Ta", 0.4952, 0.5521, 0.7379], ["O", 0.3771, 0.8719, 0.9864], ["O", 0.8231, 0.8016, 0.7821], ["O", 0.5491, 0.7371, 0.9541], ["O", 0.7427, 0.8897, 0.6529], ["O", 0.0677, 0.0088, 0.4513], ["O", 0.6166, 0.1343, 0.7914], ["O", 0.1343, 0.0521, 0.8607], ["O", 0.8224, 0.5167, 0.8087], ["O", 0.8724, 0.3783, 0.986], ["O", 0.1216, 0.73, 0.7655], ["Hf", 0.2127, 0.5709, 0.7461], ["O", 0.228, 0.0689, 0.5354], ["O", 0.7153, 0.2157, 0.4518], ["O", 0.7672, 0.7583, 0.4699], ["O", 0.567, 0.863, 0.7955], ["O", 0.5763, 0.6044, 0.7908], ["O", 0.3695, 0.3768, 0.9882], ["O", 0.0492, 0.6044, 0.6192], ["O", 0.3743, 0.8711, 0.4265], ["O", 0.3885, 0.1534, 0.8637], ["O", 0.8343, 0.6054, 0.8965], ["O", 0.2737, 0.9926, 0.635], ["O", 0.3703, 0.7099, 0.7486], ["O", 0.0168, 0.7068, 0.959], ["Ta", 0.8459, 0.1272, 0.5512], ["O", 0.049, 0.5059, 0.4536], ["Ta", 0.2614, 0.4001, 0.6635], ["O", 0.5497, 0.1143, 0.6387], ["O", 0.5409, 0.5595, 0.4527], ["O", 0.174, 0.5476, 0.5366], ["O", 0.8728, 0.868, 0.9935], ["O", 0.977, 0.2534, 0.751], ["Ta", 0.8688, 0.8496, 0.508], ["Hf", 0.9755, 0.1195, 0.8283], ["Hf", 0.4541, 0.519, 0.8347], ["O", 0.3815, 0.701, 0.8369], ["O", 0.0169, 0.1894, 0.9667], ["O", 0.1867, 0.253, 0.9094], ["O", 0.9034, 0.3005, 0.8244], ["O", 0.3123, 0.9453, 0.8048], ["O", 0.0556, 0.7217, 0.8691], ["O", 0.3619, 0.3881, 0.4289], ["Ta", 0.1204, 0.0155, 0.6666], ["O", 0.2163, 0.7827, 0.5769], ["O", 0.7569, 0.8168, 0.9042], ["O", 0.5061, 0.9564, 0.6934], ["O", 0.1195, 0.3492, 0.6384], ["Ta", 0.4086, 0.8038, 0.795], ["Ta", 0.6079, 0.1438, 0.4893], ["Ta", 0.9392, 0.4016, 0.7751], ["O", 0.8238, 0.0093, 0.8341], ["O", 0.9007, 0.4102, 0.6593], ["O", 0.8972, 0.2574, 0.5865], ["O", 0.3114, 0.4624, 0.8714]]}, "structure_after_r2scan": {"lattice_angstrom": [[10.88, 0.0, 0.0], [0.0, 10.88, 0.0], [0.0, 0.0, 32.844]], "sites_fractional": [["Si", 0.9937, 0.9768, 0.4101], ["Si", 0.2783, 0.2818, 0.4169], ["Si", 0.9796, 0.4715, 0.4098], ["Si", 0.2862, 0.7659, 0.4098], ["Si", 0.4849, 0.9734, 0.4166], ["Si", 0.7731, 0.274, 0.4085], ["Si", 0.4888, 0.4879, 0.4161], ["Si", 0.7769, 0.7748, 0.4191], ["Si", 0.1323, 0.3728, 0.3723], ["Si", 0.3806, 0.1274, 0.3777], ["Si", 0.1325, 0.8675, 0.3713], ["Si", 0.385, 0.6195, 0.3707], ["Si", 0.6218, 0.3766, 0.3722], ["Si", 0.8814, 0.1236, 0.3725], ["Si", 0.6293, 0.8717, 0.3758], ["Si", 0.8726, 0.6266, 0.3756], ["Si", 0.0039, 0.2496, 0.3308], ["Si", 0.254, 0.005, 0.3326], ["Si", 0.9994, 0.7467, 0.3315], ["Si", 0.2505, 0.5032, 0.3306], ["Si", 0.5008, 0.2477, 0.3317], ["Si", 0.7502, 0.9996, 0.3322], ["Si", 0.5051, 0.7508, 0.3312], ["Si", 0.7479, 0.5023, 0.3318], ["Si", 0.125, 0.125, 0.2898], ["Si", 0.375, 0.375, 0.2898], ["Si", 0.125, 0.625, 0.2898], ["Si", 0.375, 0.875, 0.2898], ["Si", 0.625, 0.125, 0.2898], ["Si", 0.875, 0.375, 0.2898], ["Si", 0.625, 0.625, 0.2898], ["Si", 0.875, 0.875, 0.2898], ["Si", 0.0, 0.0, 0.2484], ["Si", 0.25, 0.25, 0.2484], ["Si", 0.0, 0.5, 0.2484], ["Si", 0.25, 0.75, 0.2484], ["Si", 0.5, 0.0, 0.2484], ["Si", 0.75, 0.25, 0.2484], ["Si", 0.5, 0.5, 0.2484], ["Si", 0.75, 0.75, 0.2484], ["Si", 0.125, 0.375, 0.207], ["Si", 0.375, 0.125, 0.207], ["Si", 0.125, 0.875, 0.207], ["Si", 0.375, 0.625, 0.207], ["Si", 0.625, 0.375, 0.207], ["Si", 0.875, 0.125, 0.207], ["Si", 0.625, 0.875, 0.207], ["Si", 0.875, 0.625, 0.207], ["Si", 0.0, 0.25, 0.1656], ["Si", 0.25, 0.0, 0.1656], ["Si", 0.0, 0.75, 0.1656], ["Si", 0.25, 0.5, 0.1656], ["Si", 0.5, 0.25, 0.1656], ["Si", 0.75, 0.0, 0.1656], ["Si", 0.5, 0.75, 0.1656], ["Si", 0.75, 0.5, 0.1656], ["Si", 0.125, 0.125, 0.1242], ["Si", 0.375, 0.375, 0.1242], ["Si", 0.125, 0.625, 0.1242], ["Si", 0.375, 0.875, 0.1242], ["Si", 0.625, 0.125, 0.1242], ["Si", 0.875, 0.375, 0.1242], ["Si", 0.625, 0.625, 0.1242], ["Si", 0.875, 0.875, 0.1242], ["Si", 0.0015, 0.0015, 0.0832], ["Si", 0.25, 0.2475, 0.0814], ["Si", 0.0001, 0.5016, 0.0839], ["Si", 0.2497, 0.7485, 0.0821], ["Si", 0.4973, 0.0058, 0.0816], ["Si", 0.7417, 0.2529, 0.0835], ["Si", 0.4983, 0.502, 0.0809], ["Si", 0.7462, 0.7514, 0.083], ["Si", 0.1188, 0.3741, 0.0424], ["Si", 0.3749, 0.1273, 0.0362], ["Si", 0.1255, 0.875, 0.0412], ["Si", 0.373, 0.6273, 0.0378], ["Si", 0.6191, 0.3729, 0.0386], ["Si", 0.8688, 0.1274, 0.0453], ["Si", 0.623, 0.8799, 0.0413], ["Si", 0.8724, 0.6233, 0.0433], ["Si", 0.9636, 0.2742, 0.0048], ["Si", 0.2677, 0.9753, 0.9986], ["Si", 0.9758, 0.768, 0.0037], ["Si", 0.2598, 0.4771, 0.001], ["Si", 0.4757, 0.277, 0.993], ["Si", 0.7731, 0.9841, 0.0028], ["Si", 0.4809, 0.7788, 0.9995], ["Si", 0.7668, 0.4831, 0.002], ["O", 0.888, 0.8815, 0.4286], ["Ta", 0.1211, 0.632, 0.4857], ["O", 0.9637, 0.9381, 0.9142], ["O", 0.8378, 0.6807, 0.6435], ["O", 0.7053, 0.5534, 0.9624], ["O", 0.358, 0.5451, 0.7008], ["Hf", 0.8673, 0.845, 0.6143], ["O", 0.7036, 0.3564, 0.8863], ["O", 0.2106, 0.381, 0.7207], ["O", 0.5091, 0.358, 0.829], ["Hf", 0.7831, 0.021, 0.9009], ["Ta", 0.5016, 0.2661, 0.7721], ["O", 0.9178, 0.1537, 0.8894], ["O", 0.8312, 0.0175, 0.5889], ["O", 0.0449, 0.9228, 0.7061], ["Ta", 0.9887, 0.8479, 0.7541], ["Hf", 0.7082, 0.987, 0.7867], ["O", 0.5486, 0.0081, 0.4602], ["Hf", 0.7564, 0.6506, 0.7624], ["O", 0.127, 0.2065, 0.8033], ["Ta", 0.9361, 0.5867, 0.6763], ["O", 0.0814, 0.4938, 0.7814], ["O", 0.8506, 0.5044, 0.7316], ["O", 0.014, 0.9879, 0.5364], ["O", 0.7548, 0.0274, 0.7321], ["O", 0.8785, 0.3708, 0.4243], ["O", 0.2075, 0.2297, 0.4584], ["O", 0.6281, 0.0952, 0.8824], ["O", 0.9011, 0.7149, 0.7216], ["O", 0.0553, 0.1808, 0.687], ["Ta", 0.9548, 0.2667, 0.6401], ["O", 0.2464, 0.0839, 0.7101], ["O", 0.4816, 0.2408, 0.4917], ["O", 0.0177, 0.4474, 0.8856], ["O", 0.2969, 0.5491, 0.6207], ["O", 0.4764, 0.2009, 0.72], ["O", 0.8241, 0.1756, 0.6608], ["Ta", 0.4174, 0.1018, 0.6729], ["O", 0.1938, 0.506, 0.9564], ["Hf", 0.1525, 0.982, 0.5788], ["Ta", 0.119, 0.1239, 0.4936], ["O", 0.8339, 0.7918, 0.5544], ["O", 0.3542, 0.5141, 0.7815], ["O", 0.9855, 0.2119, 0.5109], ["Hf", 0.5511, 0.2505, 0.8863], ["O", 0.5159, 0.2532, 0.9458], ["O", 0.1062, 0.5831, 0.6946], ["O", 0.0761, 0.1205, 0.6157], ["O", 0.0016, 0.9917, 0.7857], ["O", 0.5617, 0.4135, 0.7457], ["Ta", 0.1842, 0.639, 0.5907], ["Ta", 0.2682, 0.1168, 0.8289], ["O", 0.7398, 0.0439, 0.959], ["Hf", 0.6891, 0.0509, 0.6758], ["O", 0.2045, 0.0156, 0.9561], ["Ta", 0.943, 0.7619, 0.9076], ["O", 0.7969, 0.0086, 0.5024], ["O", 0.0197, 0.7621, 0.4938], ["Hf", 0.1569, 0.2225, 0.7411], ["O", 0.6993, 0.1869, 0.5393], ["Hf", 0.8405, 0.4476, 0.8658], ["O", 0.0402, 0.9013, 0.6273], ["O", 0.3501, 0.2836, 0.656], ["Ta", 0.1746, 0.4267, 0.9055], ["O", 0.6299, 0.6502, 0.7176], ["O", 0.3336, 0.2148, 0.7822], ["Hf", 0.0801, 0.0985, 0.9228], ["Ta", 0.6636, 0.6681, 0.9206], ["O", 0.2417, 0.6969, 0.4533], ["O", 0.5687, 0.5945, 0.8818], ["Ta", 0.4916, 0.5714, 0.7387], ["O", 0.3742, 0.8756, 0.9862], ["O", 0.8155, 0.8178, 0.7815], ["O", 0.5468, 0.7417, 0.9558], ["O", 0.7459, 0.9026, 0.6522], ["O", 0.0651, 0.0151, 0.4526], ["O", 0.6126, 0.1525, 0.7906], ["O", 0.1284, 0.0655, 0.8613], ["O", 0.8186, 0.5306, 0.8093], ["O", 0.8695, 0.3813, 0.9868], ["O", 0.1192, 0.7452, 0.7667], ["Hf", 0.2079, 0.586, 0.7465], ["O", 0.2328, 0.0804, 0.5343], ["O", 0.7132, 0.2193, 0.45], ["O", 0.7585, 0.7552, 0.4694], ["O", 0.5611, 0.8824, 0.7956], ["O", 0.5711, 0.6214, 0.7919], ["O", 0.3667, 0.3799, 0.9879], ["O", 0.0455, 0.6297, 0.62], ["O", 0.375, 0.8748, 0.427], ["O", 0.3835, 0.1687, 0.8645], ["O", 0.8287, 0.6123, 0.8974], ["O", 0.2786, 0.0122, 0.6373], ["O", 0.3676, 0.7271, 0.7492], ["O", 0.0143, 0.7132, 0.9583], ["Ta", 0.8593, 0.1309, 0.5494], ["O", 0.0383, 0.5199, 0.4543], ["Ta", 0.2599, 0.4203, 0.6632], ["O", 0.5522, 0.1366, 0.6411], ["O", 0.5583, 0.5645, 0.4486], ["O", 0.1642, 0.5691, 0.5372], ["O", 0.8694, 0.8703, 0.9927], ["O", 0.9749, 0.2734, 0.7486], ["Ta", 0.8627, 0.8514, 0.5034], ["Hf", 0.9684, 0.1306, 0.8302], ["Hf", 0.4454, 0.5349, 0.8363], ["O", 0.3781, 0.7182, 0.8378], ["O", 0.0118, 0.1944, 0.9671], ["O", 0.1829, 0.2609, 0.9103], ["O", 0.8986, 0.3119, 0.8232], ["O", 0.3069, 0.9629, 0.8054], ["O", 0.0427, 0.7308, 0.8677], ["O", 0.3722, 0.3926, 0.4287], ["Ta", 0.1229, 0.0309, 0.6672], ["O", 0.2161, 0.8033, 0.578], ["O", 0.7519, 0.8234, 0.9045], ["O", 0.5096, 0.9783, 0.6955], ["O", 0.1177, 0.3671, 0.6386], ["Ta", 0.4035, 0.8211, 0.7957], ["Ta", 0.6111, 0.1501, 0.4892], ["Ta", 0.934, 0.4164, 0.7746], ["O", 0.8142, 0.0237, 0.8344], ["O", 0.8984, 0.4254, 0.6584], ["O", 0.9032, 0.2647, 0.5857], ["O", 0.3045, 0.4746, 0.872]]}, "definitions": "The barrier for holes is the channel's valence edge less the insulator's, and that for electrons is the insulator's conduction edge less the channel's. By our own rule, the glass's valence edge passes over one filled level for every 20 anions, which in oxides usually puts it 0.2 to 0.7 eV under the highest, and with nitrogen can put it further. Its conduction edge passes over up to as many empty levels that are spread over fewer than ten atoms.", "run_times": ["r²SCAN and HSE06 on the channel's crystal in our DFT code (8 atoms): 26 s on 16 vCPUs (Intel Xeon).", "melt, quench and vibrations of the glass with PET-MAD, 6 runs (99 atoms): 2,014 to 2,420 s each on 4 vCPUs (AMD EPYC).", "r²SCAN relaxation of the glass in our DFT code, 6 runs (99 atoms): 110 to 450 s each on 16 vCPUs (AMD EPYC, Intel Xeon).", "levels of the glass in our DFT code, once with HSE06 and twice with dielectric-dependent PBE0, 6 runs (99 atoms): 310 to 580 s each on 16 vCPUs (AMD EPYC, Intel Xeon).", "melt and quench of the insulator on the channel with PET-MAD, 10 runs (213 atoms): 583 to 1,486 s each on 16 vCPUs (AMD EPYC, Intel Xeon).", "r²SCAN relaxation of the stack in our DFT code, 10 runs (213 atoms): 142 to 444 s each on 16 vCPUs (AMD EPYC, Intel Xeon)."]}